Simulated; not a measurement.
{"formula": "C16H11NOS", "space_group": "Cc", "property": "band gap", "method": {"name": "HSE06, without phonons or spin–orbit coupling, but for the values that name the coupling", "program": "dft", "known_error": ""}, "notes": ["HSE06's band edges were sought on its k-mesh, at points where the ground state's bands lie at or near their edges, and where its own levels pointed to a narrower gap. So a place that symmetry doesn't fix is usually taken from those bands, and is only rough.", "Coordinates of k are in the reciprocal axes of the conventional cell."], "structure": {"cell": {"a": 12.74, "b": 11.252, "c": 9.339, "beta": 116.03}, "sites": [["C", "4a", 0, 0.0313, 0], ["C", "4a", 0.0285, 0.3543, 0.8936], ["C", "4a", 0.0591, 0.4392, 0.0137], ["C", "4a", 0.0835, 0.0365, 0.1674], ["C", "4a", 0.1146, 0.298, 0.864], ["C", "4a", 0.1237, 0.0645, 0.7714], ["C", "4a", 0.1273, 0.1467, 0.2295], ["C", "4a", 0.1762, 0.4655, 0.1071], ["C", "4a", 0.2089, 0.1591, 0.3892], ["C", "4a", 0.2322, 0.3246, 0.9575], ["C", "4a", 0.2432, 0.053, 0.4822], ["C", "4a", 0.2621, 0.4072, 0.0797], ["C", "4a", 0.2559, 0.2696, 0.46], ["C", "4a", 0.3242, 0.0617, 0.6436], ["C", "4a", 0.3353, 0.275, 0.6175], ["C", "4a", 0.37, 0.1703, 0.7092], ["H", "4a", -0.0084, 0.4831, 0.0354], ["H", "4a", 0.0979, 0.2245, 0.1532], ["H", "4a", 0.201, 0.4687, 0.7012], ["H", "4a", 0.2275, 0.3496, 0.3882], ["H", "4a", 0.2994, 0.2821, 0.9345], ["H", "4a", 0.3535, 0.4273, 0.153], ["H", "4a", 0.3485, 0.0189, 0.2135], ["H", "4a", 0.3707, 0.3591, 0.6742], ["H", "4a", 0.433, 0.1762, 0.8335], ["H", "4a", 0.4377, 0.1699, 0.3226], ["H", "4a", 0.4765, 0.3805, 0.4417], ["O", "4a", 0.4574, 0.4407, 0.9254], ["N", "4a", 0.1998, 0.0558, 0.9212], ["S", "4a", 0.0646, 0.2055, 0.6929]], "relaxed_in": "r²SCAN+rVV10", "starting_structure": "a measured one from the Crystallography Open Database"}, "values": {"band_gap_eV": 3.15, "gap_type": "indirect", "valence_top_at": "zone-boundary point k = (0.5, 0.5, 0)", "conduction_bottom_at": "near k = (0.34, 0.07, −0.29)", "least_direct_gap_eV": 3.2, "least_direct_gap_at": "near k = (0.07, 0.47, −0.07)", "band_gap_with_spin_orbit_eV": 3.15}, "ground_state": {"method": "r²SCAN+rVV10", "program": "dft", "energy_above_hull_meV_per_atom": 219, "band_gap_eV": 2.42, "magnetic_order": "none"}, "notes_on_the_results": {"notes": ["Spin–orbit coupling doesn't change the gap in r²SCAN on this structure, and so is taken not to change HSE06's.", "The remaining notes are on the crystal's structure and ground state.", "Its volume ends 7% smaller than in the measured structure from which it began. The calculation leaves out thermal and zero-point expansion."]}, "run_times": {"this_property": ["HSE06 single point with band energies (60 atoms, 18 k-points, bands at 6 k-points): 44 s on 32 vCPUs (Intel Xeon).", "r²SCAN single point, 2 runs (60 atoms): 13 s (18 k-points) and 24 s (72 k-points) on 16 vCPUs (Intel Xeon).", "r²SCAN single point with band energies, 2 runs (60 atoms, 18 k-points): 23 s (bands at 46 k-points) and 48 s (bands at 61 k-points) on 16 vCPUs (Intel Xeon).", "r²SCAN+SOC single point with band energies (60 atoms, 18 k-points, with a search for the band edges over many further k-points): 80 s on 16 vCPUs (AMD EPYC).", "Together these used 74 vCPU-minutes.", "Of these, the runs added for a study of the band edges with spin–orbit coupling (methods run: r²SCAN, r²SCAN+SOC) used 50 vCPU-minutes.", "A calculation may also rest on runs that weren't added for it."]}}